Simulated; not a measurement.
{"formula": "Sr2Rh2Cd", "space_group": "Immm", "property": "optical response and colour of a metal", "method": {"name": "r²SCAN", "program": "dft", "known_error": "In our tests on 21 metals, its reflectance near 633 nm missed the measured one by 4 percentage points in the median, but by 19 to 28 in copper, TiN and AuAl₂, and in an earlier test by 38 in VN."}, "notes": ["The spectrum is that of independent particles, without local fields or spin–orbit coupling. The free electrons' damping isn't calculated, but taken as 0.1 eV. The transitions between bands are smeared by 0.1 eV, and their lifetimes, which would smooth peaks and dips, are left out.", "A reflectance is a flat surface's at normal incidence, and the colour is that of its mirror reflection in daylight. They and ε are means over polarisations. The film is free-standing and has that mean ε, and the sunlight is AM1.5G. The sphere is far smaller than the wavelength, and a value for a range is a mean over photon energy. The dip is the lowest clear local minimum from 390 to 750 nm, and its place is only rough.", "The lowest plasmon is taken as the first energy at which ε₁ rises through zero with an ε₂ under 2, or under 5 if that zero is sharp. The strongest peak of energy loss can lie far higher."], "structure": {"cell": {"a": 4.466, "b": 5.879, "c": 9.148}, "sites": [["Sr", "4i", 0, 0, 0.2966], ["Rh", "4g", 0, 0.2776, 0], ["Cd", "2b", 0, 0.5, 0.5]], "relaxed_in": "r²SCAN", "starting_structure": "a calculated one from the Alexandria database"}, "values": {"unscreened_plasma_energy_of_free_electrons_eV": 3.53, "least_unscreened_plasma_energy_over_polarisations_eV": 2.72, "polarisation_of_plasmon_and_onset": "along b", "lowest_plasmon_eV": 6.14, "interband_onset_eV": null, "reflectance_percent": {"450 nm": 46, "550 nm": 46, "633 nm": 49, "650 nm": 50}, "permittivity_at_633_nm": {"ε1": -1.2, "ε2": 14}, "dip_in_reflectance": {"wavelength_nm": 450, "reflectance_percent": 46}, "interband_ε2": {"0.5 eV": 32, "0.75 eV": 23, "1 eV": 19, "1.25 eV": 17, "1.5 eV": 20, "2 eV": 13, "3 eV": 11, "5 eV": 3.2}, "plasmonic_quality_−ε1/ε2_at_633_nm": 0.09, "colour_CIELAB": {"L*": 74, "a*": 1, "b*": 0, "C*": 1}, "sunlight_absorbed_by_an_opaque_piece_percent": 48, "daylight_through_a_10_nm_film_percent": 34, "width_of_hyperbolic_range_eV": 0.0, "absorption_of_a_small_sphere_in_water_um2_per_um3": {"400 to 700 nm": 18, "700 to 1350 nm": 6.7}, "mean_interband_ε2_from_800_to_2500_nm": 21}, "ground_state": {"method": "r²SCAN", "program": "dft", "energy_above_hull_meV_per_atom": 0, "magnetic_order": "none"}, "notes_on_the_results": {"notes": ["The free electrons' plasma energy is 3.53 eV (3.2 along a, 4.4 along b and 2.7 along c). The plasmon is given for light polarised along b, where the crystal conducts best. That polarisation's ε₁ first rises through zero at 2.02 eV, but with an ε₂ of 12 that is too damped to count as a plasmon. The lowest zero that is sharp, or has little loss, is the plasmon at 6.14 eV. By axis, the lowest plasmons are: 6.52 eV (a zero at 0.64 eV is too damped) along a, 6.14 eV (a zero at 2.02 eV is too damped) along b and none under 8 eV (a zero at 0.74 eV is too damped) along c.", "For light polarised along b, the ε₂ of the transitions between bands is already over 1 at 0.3 eV, the lowest energy that is looked at, so no onset is given. A clear window, in which it stays under 1 just above the plasmon, is looked for only where the plasmon lies under 5 eV.", "At 633 nm, by axis, ε is −7.0 + 18i along a, −1.0 + 12i along b and 4.5 + 11i along c. Depending on the polarisation, it reflects 61% along a, 47% along b and 38% along c, a contrast of 23 points.", "Between 0.5 and 5 eV, a small sphere of it in water absorbs with its most prominent peak at 4.78 eV, where its cross-section for each volume is 126 μm² per μm³ and ε is −2.3 + 3.0i for the polarisation that absorbs most. The sphere's plasmon needs ε₁ near −3.5 and a small ε₂.", "From 0.65 eV to 3.68 eV, ε₁ is negative for one polarisation and positive for another, and that is the widest of several such stretches. But to count as hyperbolic it has to be larger in size than ε₂ in both, and no such range is 0.05 eV wide. Within that stretch it comes nearest at 1.12 eV, where ε is 2.9 + 27i along a, −14 + 16i along b and 8.2 + 12i along c."]}, "run_times": {"this_property": ["r²SCAN single point with independent-particle optics (5 atoms, 576 k-points, 288-point k-mesh for the optics, 93 bands, k·p interpolation between the k-points): 33 s on 4 vCPUs (AMD EPYC)."]}}